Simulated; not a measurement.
{"series": "A molecule breaks one of a surface atom's bonds (the proton's relay: none; the surface: β-Si₃N₄(0001) with 6.0 NH₂ and 6.0 NH per nm²; the site: 1; the bond: to *N (a back bond); the atom's end groups: F; the atom's bonds to the solid: 3)", "what_changes": "the etchant", "about": "These values are gathered from the members' own records, and the series may have further members that aren't given here. A pair of members is compared in the methods that have both. The methods disagree on it if two put it in opposite orders, each by more than any stated margin, and it's otherwise too close to tell if one is within that margin. Signs are counted likewise. A percentage is null where the mean size is within the margin. Agreement between methods doesn't show that they're right.", "quantities": [{"quantity": "the barrier from the lowest earlier minimum on the surface to the saddle, in eV", "methods_and_checks": [{"for": ["HCl"], "about": "Plane-wave PAW DFT on slabs in the DFT code, with no zero-point terms. A learned potential proposed the structures, r²SCAN+rVV10 converged them, and any other method is a single point on those. Where 17 saddles from the same search were set against experiments, mostly for small molecules on silicon and metals, r²SCAN+rVV10's energy from the gas was off by 0.38 eV on average (70% of their mean size), and too low in 16. Against seven measured activation energies of eliminations from silanes, halodisilanes and germanes in the gas, r²SCAN+rVV10 with zero-point terms was off by 0.18 eV on average (8%), and missed our mark on the changes between like reactions (0.28 eV off, or about 100% of their mean size). On those molecules ωB97M-V (7%) and CCSD(T) (5%) met our marks. The highest step of one atom's removal didn't predict the measured activation energies of eight whole etches of Si and SiO₂, and missed our mark. Three of those, all by halogens or their atoms, had a stage for which no path to a stable product was found, and the other five were off by 0.8 eV on average (about 80%). RPBE has no dispersion term, so can put a state that dispersion binds, as it does a large adsorbed molecule, far too high. The methods' agreement is therefore also counted without it."}, {"for": ["HF", "H₂O"], "about": "Plane-wave PAW DFT on slabs in the DFT code, with no zero-point terms. A learned potential proposed the structures, r²SCAN+rVV10 converged them, and any other method is a single point on those. Where 17 saddles from the same search were set against experiments, mostly for small molecules on silicon and metals, r²SCAN+rVV10's energy from the gas was off by 0.38 eV on average (70% of their mean size), and too low in 16. Against seven measured activation energies of eliminations from silanes, halodisilanes and germanes in the gas, r²SCAN+rVV10 with zero-point terms was off by 0.18 eV on average (8%), and missed our mark on the changes between like reactions (0.28 eV off, or about 100% of their mean size). On those molecules ωB97M-V (7%) and CCSD(T) (5%) met our marks. The highest step of one atom's removal didn't predict the measured activation energies of eight whole etches of Si and SiO₂, and missed our mark. Three of those, all by halogens or their atoms, had a stage for which no path to a stable product was found, and the other five were off by 0.8 eV on average (about 80%). RPBE has no dispersion term, so can put a state that dispersion binds, as it does a large adsorbed molecule, far too high. The methods' agreement is therefore also counted without it. A value “on a cluster” is a hybrid's on the slab, corrected to the named method on a cluster that is cut from it, and so isn't independent of that hybrid's."}], "members": [{"member": "HCl", "note": "Its own record lists a doubt. Its path starts with one bond already parted, for which no saddle was located. In its adsorbed complex a proton is shared or has passed to a base.", "r²SCAN+rVV10": 2.61, "HSE06-D3(BJ)": 2.7, "rev-vdW-DF2": 2.52, "RPBE": 2.6, "ωB97M-V": 2.57}, {"member": "HF", "note": "Its own record lists a doubt.", "r²SCAN+rVV10": 1.31, "CCSD(T) on a cluster": 1.34, "HSE06-D3(BJ)": 1.41, "rev-vdW-DF2": 1.32, "RPBE": 1.44, "ωB97M-V": 1.26}, {"member": "H₂O", "note": "Its own record lists a doubt.", "r²SCAN+rVV10": 1.73, "CCSD(T) on a cluster": 1.87, "HSE06-D3(BJ)": 1.82, "rev-vdW-DF2": 1.66, "RPBE": 1.82, "ωB97M-V": 1.8}], "agreement": {"margin": 0.03, "all methods but RPBE and CCSD(T) on a cluster": {"on_each_member's_sign": {"agree": 3, "disagree": 0}, "on_each_pair's_order": {"agree": 3, "disagree": 0}}, "all methods": {"on_each_member's_sign": {"agree": 3, "disagree": 0}, "on_each_pair's_order": {"agree": 3, "disagree": 0}}, "HSE06-D3(BJ) against r²SCAN+rVV10": {"on_each_member's_sign": {"agree": 3, "disagree": 0}, "on_each_pair's_order": {"agree": 3, "disagree": 0}, "mean_difference": 0.0933, "mean_absolute_difference_as_percent_of_the_mean_size": 5.0, "mean_absolute_difference_in_changes_between_members_as_percent_of_their_mean_size": 0.8}, "rev-vdW-DF2 against r²SCAN+rVV10": {"on_each_member's_sign": {"agree": 3, "disagree": 0}, "on_each_pair's_order": {"agree": 3, "disagree": 0}, "mean_difference": -0.05, "mean_absolute_difference_as_percent_of_the_mean_size": 3.0, "mean_absolute_difference_in_changes_between_members_as_percent_of_their_mean_size": 7.7}, "ωB97M-V against r²SCAN+rVV10": {"on_each_member's_sign": {"agree": 3, "disagree": 0}, "on_each_pair's_order": {"agree": 3, "disagree": 0}, "mean_difference": -0.00667, "mean_absolute_difference_as_percent_of_the_mean_size": 2.8, "mean_absolute_difference_in_changes_between_members_as_percent_of_their_mean_size": 9.2}, "RPBE against r²SCAN+rVV10": {"on_each_member's_sign": {"agree": 3, "disagree": 0}, "on_each_pair's_order": {"agree": 3, "disagree": 0}, "mean_difference": 0.07, "mean_absolute_difference_as_percent_of_the_mean_size": 4.1, "mean_absolute_difference_in_changes_between_members_as_percent_of_their_mean_size": 10.8}, "CCSD(T) on a cluster against r²SCAN+rVV10": {"on_each_member's_sign": {"agree": 2, "disagree": 0}, "on_each_pair's_order": {"agree": 1, "disagree": 0}, "mean_difference": 0.085, "mean_absolute_difference_as_percent_of_the_mean_size": 5.6, "mean_absolute_difference_in_changes_between_members_as_percent_of_their_mean_size": 26.2}}}, {"quantity": "the largest rise on the whole way from the reactants to the products, any desorption included, in eV", "methods_and_checks": [{"for": ["HCl"], "about": "Plane-wave PAW DFT on slabs in the DFT code, with no zero-point terms. A learned potential proposed the structures, r²SCAN+rVV10 converged them, and any other method is a single point on those. Where 17 saddles from the same search were set against experiments, mostly for small molecules on silicon and metals, r²SCAN+rVV10's energy from the gas was off by 0.38 eV on average (70% of their mean size), and too low in 16. Against seven measured activation energies of eliminations from silanes, halodisilanes and germanes in the gas, r²SCAN+rVV10 with zero-point terms was off by 0.18 eV on average (8%), and missed our mark on the changes between like reactions (0.28 eV off, or about 100% of their mean size). On those molecules ωB97M-V (7%) and CCSD(T) (5%) met our marks. The highest step of one atom's removal didn't predict the measured activation energies of eight whole etches of Si and SiO₂, and missed our mark. Three of those, all by halogens or their atoms, had a stage for which no path to a stable product was found, and the other five were off by 0.8 eV on average (about 80%). RPBE has no dispersion term, so can put a state that dispersion binds, as it does a large adsorbed molecule, far too high. The methods' agreement is therefore also counted without it."}, {"for": ["HF", "H₂O"], "about": "Plane-wave PAW DFT on slabs in the DFT code, with no zero-point terms. A learned potential proposed the structures, r²SCAN+rVV10 converged them, and any other method is a single point on those. Where 17 saddles from the same search were set against experiments, mostly for small molecules on silicon and metals, r²SCAN+rVV10's energy from the gas was off by 0.38 eV on average (70% of their mean size), and too low in 16. Against seven measured activation energies of eliminations from silanes, halodisilanes and germanes in the gas, r²SCAN+rVV10 with zero-point terms was off by 0.18 eV on average (8%), and missed our mark on the changes between like reactions (0.28 eV off, or about 100% of their mean size). On those molecules ωB97M-V (7%) and CCSD(T) (5%) met our marks. The highest step of one atom's removal didn't predict the measured activation energies of eight whole etches of Si and SiO₂, and missed our mark. Three of those, all by halogens or their atoms, had a stage for which no path to a stable product was found, and the other five were off by 0.8 eV on average (about 80%). RPBE has no dispersion term, so can put a state that dispersion binds, as it does a large adsorbed molecule, far too high. The methods' agreement is therefore also counted without it. A value “on a cluster” is a hybrid's on the slab, corrected to the named method on a cluster that is cut from it, and so isn't independent of that hybrid's."}], "members": [{"member": "HCl", "note": "Its own record lists a doubt. Its path starts with one bond already parted, for which no saddle was located. In its adsorbed complex a proton is shared or has passed to a base.", "r²SCAN+rVV10": 2.61, "HSE06-D3(BJ)": 2.7, "rev-vdW-DF2": 2.52, "RPBE": 2.6, "ωB97M-V": 2.57}, {"member": "HF", "note": "Its own record lists a doubt.", "r²SCAN+rVV10": 1.31, "CCSD(T) on a cluster": 1.34, "HSE06-D3(BJ)": 1.41, "rev-vdW-DF2": 1.32, "RPBE": 1.44, "ωB97M-V": 1.26}, {"member": "H₂O", "note": "Its own record lists a doubt.", "r²SCAN+rVV10": 1.73, "CCSD(T) on a cluster": 1.87, "HSE06-D3(BJ)": 1.82, "rev-vdW-DF2": 1.66, "RPBE": 1.82, "ωB97M-V": 1.8}], "agreement": {"margin": 0.03, "all methods but RPBE and CCSD(T) on a cluster": {"on_each_member's_sign": {"agree": 3, "disagree": 0}, "on_each_pair's_order": {"agree": 3, "disagree": 0}}, "all methods": {"on_each_member's_sign": {"agree": 3, "disagree": 0}, "on_each_pair's_order": {"agree": 3, "disagree": 0}}, "HSE06-D3(BJ) against r²SCAN+rVV10": {"on_each_member's_sign": {"agree": 3, "disagree": 0}, "on_each_pair's_order": {"agree": 3, "disagree": 0}, "mean_difference": 0.0933, "mean_absolute_difference_as_percent_of_the_mean_size": 5.0, "mean_absolute_difference_in_changes_between_members_as_percent_of_their_mean_size": 0.8}, "rev-vdW-DF2 against r²SCAN+rVV10": {"on_each_member's_sign": {"agree": 3, "disagree": 0}, "on_each_pair's_order": {"agree": 3, "disagree": 0}, "mean_difference": -0.05, "mean_absolute_difference_as_percent_of_the_mean_size": 3.0, "mean_absolute_difference_in_changes_between_members_as_percent_of_their_mean_size": 7.7}, "ωB97M-V against r²SCAN+rVV10": {"on_each_member's_sign": {"agree": 3, "disagree": 0}, "on_each_pair's_order": {"agree": 3, "disagree": 0}, "mean_difference": -0.00667, "mean_absolute_difference_as_percent_of_the_mean_size": 2.8, "mean_absolute_difference_in_changes_between_members_as_percent_of_their_mean_size": 9.2}, "RPBE against r²SCAN+rVV10": {"on_each_member's_sign": {"agree": 3, "disagree": 0}, "on_each_pair's_order": {"agree": 3, "disagree": 0}, "mean_difference": 0.07, "mean_absolute_difference_as_percent_of_the_mean_size": 4.1, "mean_absolute_difference_in_changes_between_members_as_percent_of_their_mean_size": 10.8}, "CCSD(T) on a cluster against r²SCAN+rVV10": {"on_each_member's_sign": {"agree": 2, "disagree": 0}, "on_each_pair's_order": {"agree": 1, "disagree": 0}, "mean_difference": 0.085, "mean_absolute_difference_as_percent_of_the_mean_size": 5.6, "mean_absolute_difference_in_changes_between_members_as_percent_of_their_mean_size": 26.2}}}, {"quantity": "the saddle's energy from the gas, in eV", "methods_and_checks": [{"for": ["HCl"], "about": "Plane-wave PAW DFT on slabs in the DFT code, with no zero-point terms. A learned potential proposed the structures, r²SCAN+rVV10 converged them, and any other method is a single point on those. Where 17 saddles from the same search were set against experiments, mostly for small molecules on silicon and metals, r²SCAN+rVV10's energy from the gas was off by 0.38 eV on average (70% of their mean size), and too low in 16. Against seven measured activation energies of eliminations from silanes, halodisilanes and germanes in the gas, r²SCAN+rVV10 with zero-point terms was off by 0.18 eV on average (8%), and missed our mark on the changes between like reactions (0.28 eV off, or about 100% of their mean size). On those molecules ωB97M-V (7%) and CCSD(T) (5%) met our marks. The highest step of one atom's removal didn't predict the measured activation energies of eight whole etches of Si and SiO₂, and missed our mark. Three of those, all by halogens or their atoms, had a stage for which no path to a stable product was found, and the other five were off by 0.8 eV on average (about 80%). RPBE has no dispersion term, so can put a state that dispersion binds, as it does a large adsorbed molecule, far too high. The methods' agreement is therefore also counted without it."}, {"for": ["HF", "H₂O"], "about": "Plane-wave PAW DFT on slabs in the DFT code, with no zero-point terms. A learned potential proposed the structures, r²SCAN+rVV10 converged them, and any other method is a single point on those. Where 17 saddles from the same search were set against experiments, mostly for small molecules on silicon and metals, r²SCAN+rVV10's energy from the gas was off by 0.38 eV on average (70% of their mean size), and too low in 16. Against seven measured activation energies of eliminations from silanes, halodisilanes and germanes in the gas, r²SCAN+rVV10 with zero-point terms was off by 0.18 eV on average (8%), and missed our mark on the changes between like reactions (0.28 eV off, or about 100% of their mean size). On those molecules ωB97M-V (7%) and CCSD(T) (5%) met our marks. The highest step of one atom's removal didn't predict the measured activation energies of eight whole etches of Si and SiO₂, and missed our mark. Three of those, all by halogens or their atoms, had a stage for which no path to a stable product was found, and the other five were off by 0.8 eV on average (about 80%). RPBE has no dispersion term, so can put a state that dispersion binds, as it does a large adsorbed molecule, far too high. The methods' agreement is therefore also counted without it. A value “on a cluster” is a hybrid's on the slab, corrected to the named method on a cluster that is cut from it, and so isn't independent of that hybrid's."}], "members": [{"member": "HCl", "note": "Its own record lists a doubt. Its path starts with one bond already parted, for which no saddle was located. In its adsorbed complex a proton is shared or has passed to a base.", "r²SCAN+rVV10": 1.5, "HSE06-D3(BJ)": 1.57, "rev-vdW-DF2": 1.52, "RPBE": 2.08, "ωB97M-V": 1.57}, {"member": "HF", "note": "Its own record lists a doubt.", "r²SCAN+rVV10": 0.5, "CCSD(T) on a cluster": 0.71, "HSE06-D3(BJ)": 0.69, "rev-vdW-DF2": 0.58, "RPBE": 1.05, "ωB97M-V": 0.6}, {"member": "H₂O", "note": "Its own record lists a doubt.", "r²SCAN+rVV10": 1.19, "CCSD(T) on a cluster": 1.4, "HSE06-D3(BJ)": 1.33, "rev-vdW-DF2": 1.21, "RPBE": 1.75, "ωB97M-V": 1.33}], "agreement": {"margin": 0.03, "all methods but RPBE and CCSD(T) on a cluster": {"on_each_member's_sign": {"agree": 3, "disagree": 0}, "on_each_pair's_order": {"agree": 3, "disagree": 0}}, "all methods": {"on_each_member's_sign": {"agree": 3, "disagree": 0}, "on_each_pair's_order": {"agree": 3, "disagree": 0}}, "HSE06-D3(BJ) against r²SCAN+rVV10": {"on_each_member's_sign": {"agree": 3, "disagree": 0}, "on_each_pair's_order": {"agree": 3, "disagree": 0}, "mean_difference": 0.133, "mean_absolute_difference_as_percent_of_the_mean_size": 12.5, "mean_absolute_difference_in_changes_between_members_as_percent_of_their_mean_size": 12.0}, "rev-vdW-DF2 against r²SCAN+rVV10": {"on_each_member's_sign": {"agree": 3, "disagree": 0}, "on_each_pair's_order": {"agree": 3, "disagree": 0}, "mean_difference": 0.04, "mean_absolute_difference_as_percent_of_the_mean_size": 3.8, "mean_absolute_difference_in_changes_between_members_as_percent_of_their_mean_size": 6.0}, "ωB97M-V against r²SCAN+rVV10": {"on_each_member's_sign": {"agree": 3, "disagree": 0}, "on_each_pair's_order": {"agree": 3, "disagree": 0}, "mean_difference": 0.103, "mean_absolute_difference_as_percent_of_the_mean_size": 9.7, "mean_absolute_difference_in_changes_between_members_as_percent_of_their_mean_size": 7.0}, "RPBE against r²SCAN+rVV10": {"on_each_member's_sign": {"agree": 3, "disagree": 0}, "on_each_pair's_order": {"agree": 3, "disagree": 0}, "mean_difference": 0.563, "mean_absolute_difference_as_percent_of_the_mean_size": 53.0, "mean_absolute_difference_in_changes_between_members_as_percent_of_their_mean_size": 3.0}, "CCSD(T) on a cluster against r²SCAN+rVV10": {"on_each_member's_sign": {"agree": 2, "disagree": 0}, "on_each_pair's_order": {"agree": 1, "disagree": 0}, "mean_difference": 0.21, "mean_absolute_difference_as_percent_of_the_mean_size": 24.9, "mean_absolute_difference_in_changes_between_members_as_percent_of_their_mean_size": 0.0}}}, {"quantity": "the adsorption energy, in eV", "methods_and_checks": [{"for": ["HCl"], "about": "Plane-wave PAW DFT on slabs in the DFT code, with no zero-point terms. A learned potential proposed the structures, r²SCAN+rVV10 converged them, and any other method is a single point on those. Where 17 saddles from the same search were set against experiments, mostly for small molecules on silicon and metals, r²SCAN+rVV10's energy from the gas was off by 0.38 eV on average (70% of their mean size), and too low in 16. Against seven measured activation energies of eliminations from silanes, halodisilanes and germanes in the gas, r²SCAN+rVV10 with zero-point terms was off by 0.18 eV on average (8%), and missed our mark on the changes between like reactions (0.28 eV off, or about 100% of their mean size). On those molecules ωB97M-V (7%) and CCSD(T) (5%) met our marks. The highest step of one atom's removal didn't predict the measured activation energies of eight whole etches of Si and SiO₂, and missed our mark. Three of those, all by halogens or their atoms, had a stage for which no path to a stable product was found, and the other five were off by 0.8 eV on average (about 80%). RPBE has no dispersion term, so can put a state that dispersion binds, as it does a large adsorbed molecule, far too high. The methods' agreement is therefore also counted without it."}, {"for": ["HF", "H₂O"], "about": "Plane-wave PAW DFT on slabs in the DFT code, with no zero-point terms. A learned potential proposed the structures, r²SCAN+rVV10 converged them, and any other method is a single point on those. Where 17 saddles from the same search were set against experiments, mostly for small molecules on silicon and metals, r²SCAN+rVV10's energy from the gas was off by 0.38 eV on average (70% of their mean size), and too low in 16. Against seven measured activation energies of eliminations from silanes, halodisilanes and germanes in the gas, r²SCAN+rVV10 with zero-point terms was off by 0.18 eV on average (8%), and missed our mark on the changes between like reactions (0.28 eV off, or about 100% of their mean size). On those molecules ωB97M-V (7%) and CCSD(T) (5%) met our marks. The highest step of one atom's removal didn't predict the measured activation energies of eight whole etches of Si and SiO₂, and missed our mark. Three of those, all by halogens or their atoms, had a stage for which no path to a stable product was found, and the other five were off by 0.8 eV on average (about 80%). RPBE has no dispersion term, so can put a state that dispersion binds, as it does a large adsorbed molecule, far too high. The methods' agreement is therefore also counted without it. A value “on a cluster” is a hybrid's on the slab, corrected to the named method on a cluster that is cut from it, and so isn't independent of that hybrid's."}], "members": [{"member": "HCl", "note": "Its own record lists a doubt. Its path starts with one bond already parted, for which no saddle was located. In its adsorbed complex a proton is shared or has passed to a base.", "r²SCAN+rVV10": -1.11, "HSE06-D3(BJ)": -1.13, "rev-vdW-DF2": -1.0, "RPBE": -0.52, "ωB97M-V": -1.0}, {"member": "HF", "note": "Its own record lists a doubt.", "r²SCAN+rVV10": -0.82, "CCSD(T) on a cluster": -0.64, "HSE06-D3(BJ)": -0.71, "rev-vdW-DF2": -0.74, "RPBE": -0.4, "ωB97M-V": -0.66}, {"member": "H₂O", "note": "Its own record lists a doubt.", "r²SCAN+rVV10": -0.54, "CCSD(T) on a cluster": -0.47, "HSE06-D3(BJ)": -0.48, "rev-vdW-DF2": -0.45, "RPBE": -0.06, "ωB97M-V": -0.48}], "agreement": {"margin": 0.03, "all methods but RPBE and CCSD(T) on a cluster": {"on_each_member's_sign": {"agree": 3, "disagree": 0}, "on_each_pair's_order": {"agree": 3, "disagree": 0}}, "all methods": {"on_each_member's_sign": {"agree": 3, "disagree": 0}, "on_each_pair's_order": {"agree": 3, "disagree": 0}}, "HSE06-D3(BJ) against r²SCAN+rVV10": {"on_each_member's_sign": {"agree": 3, "disagree": 0}, "on_each_pair's_order": {"agree": 3, "disagree": 0}, "mean_difference": 0.05, "mean_absolute_difference_as_percent_of_the_mean_size": 7.7, "mean_absolute_difference_in_changes_between_members_as_percent_of_their_mean_size": 22.8}, "rev-vdW-DF2 against r²SCAN+rVV10": {"on_each_member's_sign": {"agree": 3, "disagree": 0}, "on_each_pair's_order": {"agree": 3, "disagree": 0}, "mean_difference": 0.0933, "mean_absolute_difference_as_percent_of_the_mean_size": 11.3, "mean_absolute_difference_in_changes_between_members_as_percent_of_their_mean_size": 5.3}, "ωB97M-V against r²SCAN+rVV10": {"on_each_member's_sign": {"agree": 3, "disagree": 0}, "on_each_pair's_order": {"agree": 3, "disagree": 0}, "mean_difference": 0.11, "mean_absolute_difference_as_percent_of_the_mean_size": 13.4, "mean_absolute_difference_in_changes_between_members_as_percent_of_their_mean_size": 17.5}, "RPBE against r²SCAN+rVV10": {"on_each_member's_sign": {"agree": 3, "disagree": 0}, "on_each_pair's_order": {"agree": 3, "disagree": 0}, "mean_difference": 0.497, "mean_absolute_difference_as_percent_of_the_mean_size": 60.3, "mean_absolute_difference_in_changes_between_members_as_percent_of_their_mean_size": 29.8}, "CCSD(T) on a cluster against r²SCAN+rVV10": {"on_each_member's_sign": {"agree": 2, "disagree": 0}, "on_each_pair's_order": {"agree": 1, "disagree": 0}, "mean_difference": 0.125, "mean_absolute_difference_as_percent_of_the_mean_size": 18.4, "mean_absolute_difference_in_changes_between_members_as_percent_of_their_mean_size": 39.3}}}, {"quantity": "the reaction energy, in eV", "methods_and_checks": [{"for": ["HCl"], "about": "Plane-wave PAW DFT on slabs in the DFT code, with no zero-point terms. A learned potential proposed the structures, r²SCAN+rVV10 converged them, and any other method is a single point on those. Where 17 saddles from the same search were set against experiments, mostly for small molecules on silicon and metals, r²SCAN+rVV10's energy from the gas was off by 0.38 eV on average (70% of their mean size), and too low in 16. Against seven measured activation energies of eliminations from silanes, halodisilanes and germanes in the gas, r²SCAN+rVV10 with zero-point terms was off by 0.18 eV on average (8%), and missed our mark on the changes between like reactions (0.28 eV off, or about 100% of their mean size). On those molecules ωB97M-V (7%) and CCSD(T) (5%) met our marks. The highest step of one atom's removal didn't predict the measured activation energies of eight whole etches of Si and SiO₂, and missed our mark. Three of those, all by halogens or their atoms, had a stage for which no path to a stable product was found, and the other five were off by 0.8 eV on average (about 80%). RPBE has no dispersion term, so can put a state that dispersion binds, as it does a large adsorbed molecule, far too high. The methods' agreement is therefore also counted without it."}, {"for": ["HF", "H₂O"], "about": "Plane-wave PAW DFT on slabs in the DFT code, with no zero-point terms. A learned potential proposed the structures, r²SCAN+rVV10 converged them, and any other method is a single point on those. Where 17 saddles from the same search were set against experiments, mostly for small molecules on silicon and metals, r²SCAN+rVV10's energy from the gas was off by 0.38 eV on average (70% of their mean size), and too low in 16. Against seven measured activation energies of eliminations from silanes, halodisilanes and germanes in the gas, r²SCAN+rVV10 with zero-point terms was off by 0.18 eV on average (8%), and missed our mark on the changes between like reactions (0.28 eV off, or about 100% of their mean size). On those molecules ωB97M-V (7%) and CCSD(T) (5%) met our marks. The highest step of one atom's removal didn't predict the measured activation energies of eight whole etches of Si and SiO₂, and missed our mark. Three of those, all by halogens or their atoms, had a stage for which no path to a stable product was found, and the other five were off by 0.8 eV on average (about 80%). RPBE has no dispersion term, so can put a state that dispersion binds, as it does a large adsorbed molecule, far too high. The methods' agreement is therefore also counted without it. A value “on a cluster” is a hybrid's on the slab, corrected to the named method on a cluster that is cut from it, and so isn't independent of that hybrid's."}], "members": [{"member": "HCl", "note": "Its own record lists a doubt. In its adsorbed complex a proton is shared or has passed to a base. It's to the lowest product found, which is at another bond or site than the path. The path's own is +1.22 eV in r²SCAN+rVV10. ", "r²SCAN+rVV10": 0.26, "HSE06-D3(BJ)": 0.33, "rev-vdW-DF2": 0.35, "RPBE": 0.72, "ωB97M-V": 0.33}, {"member": "HF", "note": "Its own record lists a doubt. It's to the lowest product found, which is at another bond or site than the path. The path's own is +0.01 eV in r²SCAN+rVV10. ", "r²SCAN+rVV10": -0.34, "CCSD(T) on a cluster": -0.2, "HSE06-D3(BJ)": -0.13, "rev-vdW-DF2": -0.18, "RPBE": 0.13, "ωB97M-V": -0.24}, {"member": "H₂O", "note": "Its own record lists a doubt. It's to the lowest product found, which is at another bond or site than the path. The path's own is +0.64 eV in r²SCAN+rVV10.", "r²SCAN+rVV10": -0.17, "CCSD(T) on a cluster": -0.01, "HSE06-D3(BJ)": -0.04, "rev-vdW-DF2": -0.08, "RPBE": 0.38, "ωB97M-V": -0.05}], "agreement": {"margin": 0.03, "all methods but RPBE and CCSD(T) on a cluster": {"on_each_member's_sign": {"agree": 3, "disagree": 0}, "on_each_pair's_order": {"agree": 3, "disagree": 0}}, "all methods": {"on_each_member's_sign": {"agree": 1, "disagree": 2}, "on_each_pair's_order": {"agree": 3, "disagree": 0}}, "HSE06-D3(BJ) against r²SCAN+rVV10": {"on_each_member's_sign": {"agree": 3, "disagree": 0}, "on_each_pair's_order": {"agree": 3, "disagree": 0}, "mean_difference": 0.137, "mean_absolute_difference_as_percent_of_the_mean_size": 53.2, "mean_absolute_difference_in_changes_between_members_as_percent_of_their_mean_size": 23.3}, "rev-vdW-DF2 against r²SCAN+rVV10": {"on_each_member's_sign": {"agree": 3, "disagree": 0}, "on_each_pair's_order": {"agree": 3, "disagree": 0}, "mean_difference": 0.113, "mean_absolute_difference_as_percent_of_the_mean_size": 44.2, "mean_absolute_difference_in_changes_between_members_as_percent_of_their_mean_size": 11.7}, "ωB97M-V against r²SCAN+rVV10": {"on_each_member's_sign": {"agree": 3, "disagree": 0}, "on_each_pair's_order": {"agree": 3, "disagree": 0}, "mean_difference": 0.0967, "mean_absolute_difference_as_percent_of_the_mean_size": 37.7, "mean_absolute_difference_in_changes_between_members_as_percent_of_their_mean_size": 8.3}, "RPBE against r²SCAN+rVV10": {"on_each_member's_sign": {"agree": 1, "disagree": 2}, "on_each_pair's_order": {"agree": 3, "disagree": 0}, "mean_difference": 0.493, "mean_absolute_difference_as_percent_of_the_mean_size": 192.2, "mean_absolute_difference_in_changes_between_members_as_percent_of_their_mean_size": 15.0}, "CCSD(T) on a cluster against r²SCAN+rVV10": {"on_each_member's_sign": {"agree": 1, "disagree": 0, "too_close_to_tell": 1}, "on_each_pair's_order": {"agree": 1, "disagree": 0}, "mean_difference": 0.15, "mean_absolute_difference_as_percent_of_the_mean_size": 58.8, "mean_absolute_difference_in_changes_between_members_as_percent_of_their_mean_size": 11.8}}}]}